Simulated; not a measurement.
{"formula": "AgAuCl4", "space_group": "C2/c", "property": "point defect", "of": {"defect": "S on Cl's site", "site": ["Cl", "8f", 0.1206, 0.016, 0.4087]}, "method": {"name": "r²SCAN+rVV10 supercell at one k-point, searched from several starting structures in PBEsol, corrected for its size, and set against HSE06's band edges", "program": "VASP 6.6.1, with our DFT code for the band edges and the permittivity, our DFT code for the search for higher spins, and pydefect 0.10.1 for the correction", "known_error": "Twenty-four acceptors' levels were 0.26 eV from measured ones on average, and mostly too deep; formation energies were 0.5 eV off for Schottky and Frenkel pairs, nearly all in halides, and a like calculation of neutral oxygen vacancies was 0.8 eV off."}, "notes": ["Charges from +1 to −1 were calculated, in a supercell of 60 atoms whose images lie 11.8 Å apart. There, at one mean-value k-point, away from Γ, VASP relaxed twelve defect structures with PBEsol, and then, with r²SCAN+rVV10, the best at each charge that the defect held. A relaxation stops, often at its first step in the second functional, once it is predicted to gain under 4 meV more in the first or 8 meV in the second, and that gain is counted. One that runs out of steps may have up to 50 meV left. The size correction (after Kumagai and Oba) uses a static permittivity of 5.8 to 8.4 by axis. Of two sites it is on the one that is lowest at a charge of −1, by 0.04 eV in PBEsol. Its other charges were started only there, and on another site its levels may differ.", "The remaining notes are on the crystal's structure and ground state.", "r²SCAN+rVV10 puts Cu's and Ag's filled d levels too high, so such a compound's gap is typically 1 to 2 eV too narrow, and can close."], "caution": "Some of these results are doubtful; see the notes after them.", "structure": {"cell": {"a": 12.405, "b": 4.024, "c": 13.041, "beta": 117.84}, "sites": [["Ag", "4e", 0, 0.4836, 0.25], ["Au", "4a", 0, 0, 0], ["Cl", "8f", 0.1206, 0.016, 0.4087], ["Cl", "8f", 0.1404, 0.3197, 0.6502]], "relaxed_in": "r²SCAN+rVV10", "starting_structure": "a measured one from the Crystallography Open Database"}, "values": {"host_band_gap_eV": 1.77, "stable_charges": null, "transition_levels": [{"charges": "+1/0", "above_valence_band_eV": null, "below_conduction_band_eV": null}, {"charges": "0/-1", "above_valence_band_eV": 1.71, "below_conduction_band_eV": 0.06}], "formation_energy_with_fermi_level_at_valence_band_top_eV": {"+1": null, "0": 0.9, "-1": 2.61}, "formation_energy_with_fermi_level_in_mid_gap_eV": 0.9, "growth_for_these_energies": {"chemical_potentials_from_elements_at_0_K_eV": {"S": -0.18, "Cl": -0.7}, "in_equilibrium_with": ["elemental Au", "solid AgCl from the Materials Project", "solid AuS from our own calculations"]}, "unpaired_electrons": {"+1": 2, "0": 1, "-1": 0}}, "ground_state": {"method": "r²SCAN+rVV10", "program": "our DFT code", "energy_above_hull_meV_per_atom": 0, "magnetic_order": "none"}, "notes_on_the_results": {"notes": ["Aligned by the mean electrostatic potential, HSE06's valence-band top lies 0.74 eV below r²SCAN+rVV10's, and its conduction-band bottom 0.36 eV above r²SCAN+rVV10's, whose gap is 0.67 eV with the supercell's settings. These values leave out spin–orbit coupling, which widens the ground state's gap by 0.03 eV. Unless it is said below, a deep level stays put while those edges move, so its depth changes by that edge's shift.", "At a charge of −1, it has 1 Au at 2.30 Å and 2 Ag at 2.42 to 2.46 Å, where Cl had 1 Au at 2.31 Å and 2 Ag at 2.68 to 2.87 Å. At a charge of 0, with one unpaired electron and 70% of the atoms' spin on one S and one Ag, it has 1 Au at 2.29 Å and 2 Ag at 2.43 to 2.47 Å, where Cl had 1 Au at 2.31 Å and 2 Ag at 2.68 to 2.87 Å. At a charge of +1, with two unpaired electrons and 62% of the atoms' spin on one S and two Ag, it has 1 Au at 2.29 Å and 2 Ag at 2.47 Å, where Cl had 1 Au at 2.31 Å and 2 Ag at 2.68 to 2.87 Å.", "By these energies the crystal can't form from Cl₂ at 1000 K and 1 bar (−1.20 eV for Cl), so the growth that needs the least of that gas is taken, whether or not it is the best.", "Where a closed shell's last filled and first empty orbitals lay close in energy and were at least partly localised, our DFT code relaxed it in r²SCAN+rVV10 both without spin and as a triplet. For the charge of −1, where they lay 0.15 eV apart, the triplet puts an electron into the conduction band, and so isn't counted as a state of the defect; its total energy is 0.20 eV higher than the closed shell's. No state with opposed spins and no net moment was sought.", "Not every starting structure settled in the search for a distortion that traps a hole at a charge of −1, so a lower state at a charge of 0 may have been missed.", "This method gives each carrier all of its band edge's move from r²SCAN to HSE06, or none of it, though a carrier may really take a part. Carriers that several atoms near the defect share are given none, which may leave the calculated state too low at a charge of +1 and 0. So the energy at a charge of +1 turns on that, and isn't settled. That leaves the list of stable charges and the level (+1/0) unsettled.", "These numbers aren't settled, and are only for information. The charges that came out stable are +1, 0 and −1. With the Fermi level at the valence-band top, the formation energy came out at 0.26 eV at a charge of +1. Counted from the valence-band top, the runs put the level (+1/0) at 0.64 eV.", "The level (0/−1) lies inside r²SCAN's own conduction band, and would leave the gap if it moved with that edge to HSE06's. The level (0/−1) lies so near the conduction-band bottom that the charge −1 may not be stable. Each charge's spin was chosen at a k-point that splits degenerate levels, and in PBEsol unless another came close there or a triplet was run as above, so a higher one may be the true one. Only the nearest neighbours are listed, so longer bonds may be left out."]}, "run_times": {"this_property": ["Our DFT code, r²SCAN single point, 2 runs (12 atoms): 18 s (36 k-points) and 40 s (162 k-points) on 4 vCPUs (AMD EPYC).", "Our DFT code, r²SCAN single point with band energies (12 atoms, 108 k-points, bands at 146 k-points): 13 s on 16 vCPUs (AMD EPYC).", "Our DFT code, r²SCAN single point with band energies (12 atoms, 108 k-points, bands at 5 k-points): 27 s on 4 vCPUs (AMD EPYC).", "Our DFT code, HSE06 single point with band energies (12 atoms, 64 k-points, bands at 1 k-point): 3.6 min on 16 vCPUs (Intel Xeon).", "Our DFT code, r²SCAN single point with band energies (12 atoms, 100 k-points, bands at 4 k-points): 12 s on 4 vCPUs (Intel Xeon).", "Our DFT code, r²SCAN DFPT Γ-point phonons, permittivity and Born charges with their ground state (12 atoms, 162 k-points, further k-points of its own for the field's response): 90 s on 16 vCPUs (Intel Xeon).", "pydefect, finite-size charge corrections, 12 runs: 2 to 4 s each on 4 vCPUs, summing to 32 s.", "Our DFT code, r²SCAN+rVV10 relaxation of a supercell's atoms, to compare its spins, 2 runs (60 atoms, 1 k-point): 38 s (1 step) and 3.9 min (spin-polarised, 4 steps) on 4 vCPUs (Intel Xeon).", "Its runs, timed or not, include those on the perfect crystal, and any on an element, but not those behind its hull of competing phases."]}}